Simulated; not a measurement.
{"formula": "La2NiTiO6", "space_group": "P2_1/c", "property": "band gap and magnetic moments under pressure", "method": {"name": "r²SCAN+U (U = 2.4 eV on Ni and 1.4 eV on Ti), from cells of slightly less and more volume with the shape and atoms relaxed, at 0 K", "program": "dft", "known_error": "In our tests of r²SCAN on nine mostly stiff crystals without moments, the gap's dE/d ln V was on average 1.0 eV from the measured one and its dE/dP 7 meV per GPa, though a soft crystal's error per GPa can be many times that, and those tests say nothing of a magnet's slopes."}, "notes": ["The remaining notes are on the crystal's structure and ground state.", "In our tests on oxides of divalent Mn or Ni, the gap in r²SCAN with a U was mostly too narrow, by up to 1.8 eV.", "r²SCAN+U can choose the wrong magnetic order, or give one to a crystal that really has none."], "values": {"gap_slope_with_pressure_meV_per_GPa": -6.0, "gap_slope_with_log_volume_eV": 1.0, "least_direct_gap_slope_with_log_volume_eV": 1.1, "log_moment_slope_with_log_volume": 0.02, "hydrostatic_bulk_modulus_GPa": 167}, "structure": {"cell": {"a": 5.552, "b": 5.588, "c": 9.622, "beta": 125.27}, "sites": [["La", "4e", 0.2422, 0.0353, 0.7492], ["Ni", "2a", 0, 0, 0], ["Ti", "2d", 0.5, 0, 0.5], ["O", "4e", 0.1808, 0.2066, 0.4596], ["O", "4e", 0.2521, 0.72, 0.4578], ["O", "4e", 0.3348, 0.0176, 0.2571]], "relaxed_in": "r²SCAN+U (U = 2.4 eV on Ni and 1.4 eV on Ti)", "starting_structure": "a calculated one from the Open Quantum Materials Database"}, "ground_state": {"method": "r²SCAN+U", "program": "dft", "energy_above_hull_meV_per_atom": 0, "band_gap_eV": 3.5, "magnetic_order": "antiferromagnetic"}, "notes_on_the_results": {"notes": ["With 2% less and more volume (steps of 0.02 in ln V), and the shape and atoms relaxed, in the same magnetic order, the pressure changes by +3.48 and −3.19 GPa, which is a bulk modulus of 167 GPa. Each 1% of volume changes a by 0.24%, b by 0.44% and c by 0.29%, and the angles too.", "The r²SCAN+U gap changes by −24 meV when squeezed and by +16 meV when stretched, so dE/d ln V is 1.00 eV and dE/dP is −6.0 meV per GPa.", "The least direct gap changes by −25 meV when squeezed and by +19 meV when stretched, so its dE/d ln V is 1.10 eV and its dE/dP is −6.6 meV per GPa.", "The integral of the spin density's size, which is 0.20 μB per atom, changes by −0.04% when squeezed and by +0.04% when stretched, so d ln m/d ln V is 0.02."]}, "run_times": {"this_property": ["r²SCAN+U relaxation in a fixed cell, 7 runs (40 atoms, 80 k-points, spin-polarised): from 65 s (2 steps) to 2.4 min (4 steps) on 16 vCPUs (AMD EPYC), summing to 12 min.", "r²SCAN+U single point with band energies, 3 runs (40 atoms, 80 k-points, spin-polarised): from 59 s (bands at 35 k-points) to 93 s (bands at 71 k-points) on 16 vCPUs (AMD EPYC), summing to 3.8 min.", "Together these used 4.2 vCPU-hours."]}}